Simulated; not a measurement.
{"formula": "Np3O8", "space_group": "Cmmm", "property": "Mössbauer parameters", "of": {"nucleus": "237Np"}, "method": {"name": "r²SCAN", "program": "dft", "known_error": "In our tests its isomer shifts missed 6 measured ones by 6 mm/s on average, of a range of 92."}, "notes": ["The parameters are for atoms at rest. They are calculated with harder PAW data than usual. Velocities are for the γ ray of 59.54 keV. They are calculated without the U, on the structure and in the magnetic order that r²SCAN+U gave. The coupling is eQVzz, for the ground level's tabulated quadrupole moment Q of +3886 mb (Stone, IAEA, INDC(NDS)-0833, 2021). A site's number counts its element's sites in the structure's order.", "The isomer shift is against NpAl₂, from the density at the nucleus by a straight line that is fitted to the measured shifts of 6 sites. So few sites, of which only one is in a metal, make the known error itself unsure. The one of Np(VI) was missed by 16 mm/s when it was left out of the fit. We haven't compared this nucleus's calculated couplings with measured ones.", "Spin–orbit coupling is left out, which can move the gradients at and beside Np. In our tests it moved some heavy elements' by next to nothing, and Bi's in Bi₂Se₃ by over half.", "The gradients are those of the magnetic state, whose order, uneven filling of the orbitals or slight distortion can give a site a gradient or an asymmetry that the structure's symmetry forbids.", "The line was fitted to shifts from −57 to +35 mm/s, so one outside that range may be further off.", "The remaining notes are on the crystal's structure and ground state.", "The ground state's moments on neptunium are the spins alone, without the orbital moments that spin–orbit coupling brings. The real moments on neptunium, and their order, may be quite different, or they may vanish.", "With spin–orbit coupling a gap in r²SCAN+U is usually too narrow, so it needn't be nearer the real one than the gap without.", "r²SCAN+U can choose the wrong magnetic order, or give one to a crystal that really has none."], "caution": "The crystal's structure or ground state is in some doubt; see the notes after the results.", "structure": {"cell": {"a": 7.161, "b": 11.274, "c": 4.11}, "sites": [["Np", "2a", 0, 0, 0], ["Np", "4i", 0, 0.3165, 0], ["O", "2b", 0.5, 0, 0], ["O", "2d", 0, 0, 0.5], ["O", "4j", 0, 0.3145, 0.5], ["O", "8p", 0.1798, 0.1432, 0]], "relaxed_in": "r²SCAN+U (U = 1 eV on Np)", "starting_structure": "a calculated one, made by putting other elements into a structure from the Materials Project or the Crystallography Open Database and relaxing it with the learned potential PET-OMat"}, "values": {"sites": {"Np1": {"isomer_shift_mm_per_s": -59, "quadrupole_coupling_mm_per_s": null}, "Np2": {"isomer_shift_mm_per_s": -34, "quadrupole_coupling_mm_per_s": null}}, "mean_isomer_shift_mm_per_s": -42}, "ground_state": {"method": "r²SCAN+U", "program": "dft", "energy_above_hull_meV_per_atom": 42, "magnetic_order": "antiferromagnetic"}, "notes_on_the_results": {"notes": ["At Np1 the calculation gives a quadrupole coupling eQVzz of +101.55 mm/s, from Vzz = +51.9 along a and η = 0.77, with Vzz in 10²¹ V/m².", "At Np2 the calculation gives a quadrupole coupling eQVzz of −36.07 mm/s, from Vzz = −18.4 towards a neighbouring O and η = 0.67, with Vzz in 10²¹ V/m².", "No quadrupole coupling is given as a value, since the f shell may be partly filled, and this calculation can't be relied on for which of its orbitals are filled.", "No hyperfine field is given, since at Np it usually comes mostly from the 5f electrons' orbital moment, which needs spin–orbit coupling.", "The remaining notes are on the crystal's structure and ground state.", "Another structure of this formula, one built by analogy in space group Cmcm, lies 8 meV per atom below the crystal.", "An order of the f orbitals shifts atoms by up to 0.03 Å, which is averaged out in the structure that is given.", "The electrons with a U may settle in several states, and this is the lowest that a search found in this cell."]}, "run_times": {"this_property": ["r²SCAN single point (22 atoms, 36 k-points, spin-polarised): 2.3 min on 4 vCPUs (Intel Xeon).", "r²SCAN single point (22 atoms, 128 k-points, spin-polarised): 87 s on 16 vCPUs (Intel Xeon).", "r²SCAN single point with electric field gradients (22 atoms, 128 k-points, spin-polarised, 800 eV cutoff): 4.2 min on 16 vCPUs (Intel Xeon).", "Together these used 99 vCPU-minutes."]}}